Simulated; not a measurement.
{"material": "amorphous Ga₀.₆Hf₀.₄O₁.₂₄N₀.₃₁ on GaN", "family": "amorphous insulators on GaN and silicon carbide", "design": {"channel": "GaN", "host": "Ga", "guest": "Hf", "share": 0.4, "nitrogen": 0.2}, "what": "one cell of amorphous Ga₀.₆Hf₀.₄O₁.₂₄N₀.₃₁", "formula": "Ga27Hf18N13O57", "method": "Quenched from the melt with the learned potential PET-MAD, which also gave the vibrations, and relaxed with its cell in r²SCAN (our DFT code). The gap with vibrations is from one snapshot, so its difference from the gap at rest is noisy. A gap is at Γ. It passes over one filled level for every 20 anions, and up to as many empty ones that are spread over fewer than ten atoms. The optical permittivity is from r²SCAN in VASP.", "check_against_measurements": {"summary": "Barriers for holes were compared with 18 photoemission values from three groups, mostly of simple oxides on GaN. A change of insulator within one group's values was 0.63 eV off, against 1.03 eV for predicting no change, but among the metal oxides alone it was hardly better than predicting no change. Barriers for electrons failed the same check (1.6 eV off, no better than no change), and oxynitrides, the interface's own dipole and the other properties are unchecked.", "properties": {"barrier for holes": {"bar": "missed, with an error in a change of 0.63 eV, where 0.5 was allowed and predicting no change gives 1.03", "least_change_taken_as_resolved": "0.65 eV"}}, "failed": {"barrier for electrons": "an error in a change of 1.63 eV, against a bar of 0.50 and 1.60 for predicting no change"}}, "known_limit": "Against 12 measured cases on GaN and SiC, ten of this method's conduction edges were within about 0.8 eV, as often high as low. MgO's was about 3 eV too low, and that of an oxide of Al and Ti 1.5 eV too high. So a change in the barrier for electrons between insulators was no better than predicting none.", "caveats": ["By our own rule, a cell is partly crystallised if its cations' strongest Bragg peak is over half a perfect crystal's. Glassy ones have 0.15 to 0.4 of it, and some lie between.", "The hybrid's gaps of these glasses can miss those of real films by about 2 eV either way. Silica's is 9.9 eV against a measured 8.9 (Afanas'ev and Stesmans, 2000), and MgO's barriers on GaN are 2.3 eV for holes and 0.1 for electrons, against a measured 1.2 and 2.8 (Supardan and colleagues, 2019)."], "quench_ps": 14.4, "partly_crystallised": false, "density_g_cm3": 6.635, "optical_permittivity_zz": 3.941, "gap_ev": {"r2scan": 2.99, "hse06": 3.974, "dielectric_dependent_pbe0": 4.741, "dielectric_dependent_pbe0_with_vibrations": 4.659}, "cations": {"Ga": {"anions_around": 4.185, "median_bond_angstrom": 1.899}, "Hf": {"anions_around": 5.889, "median_bond_angstrom": 2.106}}, "largest_force_left_ev_angstrom": 0.043, "structure_from_learned_potential": {"lattice_angstrom": [[11.579, 0.0, 0.0], [0.0, 11.579, 0.0], [0.0, 0.0, 11.579]], "sites_fractional": [["Ga", 0.8283, 0.0842, 0.3576], ["O", 0.5101, 0.2526, 0.3349], ["O", 0.9983, 0.6752, 0.9353], ["O", 0.9969, 0.2378, 0.6457], ["O", 0.3797, 0.7874, 0.74], ["O", 0.2719, 0.3261, 0.7093], ["Ga", 0.7963, 0.6367, 0.7215], ["Ga", 0.7626, 0.4111, 0.1143], ["O", 0.4463, 0.6419, 0.1268], ["Hf", 0.7715, 0.8052, 0.3655], ["N", 0.3866, 0.4845, 0.9489], ["O", 0.7097, 0.1548, 0.7776], ["Hf", 0.3335, 0.2371, 0.3196], ["Hf", 0.7425, 0.9042, 0.6066], ["O", 0.4015, 0.5124, 0.7128], ["O", 0.6575, 0.5788, 0.6657], ["O", 0.1634, 0.7184, 0.1444], ["Hf", 0.1261, 0.4782, 0.4159], ["O", 0.299, 0.3388, 0.1936], ["O", 0.5419, 0.6462, 0.8854], ["Ga", 0.29, 0.3948, 0.0472], ["Ga", 0.5237, 0.5436, 0.0125], ["N", 0.9677, 0.1481, 0.2997], ["O", 0.8288, 0.2283, 0.4643], ["Ga", 0.732, 0.1779, 0.9415], ["Ga", 0.2935, 0.0037, 0.1685], ["O", 0.3995, 0.133, 0.1664], ["N", 0.9723, 0.9017, 0.059], ["O", 0.0916, 0.8902, 0.3195], ["O", 0.5894, 0.1739, 0.0389], ["O", 0.2689, 0.0749, 0.344], ["O", 0.8669, 0.722, 0.2477], ["O", 0.7535, 0.7571, 0.0042], ["O", 0.1087, 0.4238, 0.5924], ["Ga", 0.0482, 0.5965, 0.7974], ["Hf", 0.2028, 0.95, 0.4491], ["O", 0.0362, 0.4137, 0.2677], ["O", 0.2178, 0.3048, 0.4393], ["O", 0.6157, 0.9622, 0.1485], ["Ga", 0.1363, 0.7207, 0.3094], ["Ga", 0.351, 0.6232, 0.3978], ["O", 0.6145, 0.4346, 0.5077], ["Hf", 0.1618, 0.2457, 0.5994], ["O", 0.8795, 0.0171, 0.6475], ["N", 0.6377, 0.5122, 0.1191], ["O", 0.7427, 0.7882, 0.751], ["Hf", 0.5436, 0.1538, 0.6883], ["Ga", 0.2443, 0.4886, 0.6645], ["O", 0.8685, 0.8059, 0.5144], ["O", 0.2497, 0.5696, 0.5221], ["Ga", 0.4727, 0.0016, 0.5068], ["Ga", 0.5109, 0.876, 0.2488], ["Ga", 0.0391, 0.9696, 0.6595], ["Hf", 0.4048, 0.9058, 0.8664], ["O", 0.4967, 0.5678, 0.3573], ["Ga", 0.8506, 0.6283, 0.0021], ["N", 0.0291, 0.6347, 0.4], ["O", 0.4259, 0.1452, 0.5613], ["Hf", 0.426, 0.1446, 0.9828], ["Ga", 0.0348, 0.4539, 0.1129], ["Ga", 0.0592, 0.7733, 0.0419], ["O", 0.1464, 0.4464, 0.0152], ["Ga", 0.9474, 0.4409, 0.6326], ["O", 0.1414, 0.0705, 0.5694], ["O", 0.7136, 0.1732, 0.283], ["O", 0.5609, 0.8876, 0.9113], ["O", 0.6543, 0.2183, 0.5671], ["N", 0.9451, 0.6145, 0.6612], ["O", 0.4334, 0.6859, 0.5305], ["N", 0.8109, 0.0416, 0.9784], ["N", 0.2013, 0.6244, 0.7516], ["O", 0.2349, 0.5669, 0.3022], ["N", 0.8043, 0.371, 0.6981], ["O", 0.319, 0.7668, 0.9538], ["O", 0.7427, 0.6156, 0.3986], ["O", 0.0593, 0.9855, 0.8152], ["Ga", 0.9996, 0.7198, 0.5433], ["N", 0.3589, 0.8642, 0.2115], ["Hf", 0.0205, 0.0049, 0.2122], ["Hf", 0.6657, 0.3007, 0.411], ["Hf", 0.5941, 0.6221, 0.5053], ["O", 0.8369, 0.9458, 0.2486], ["O", 0.9442, 0.4298, 0.4565], ["Hf", 0.8259, 0.1959, 0.6416], ["Hf", 0.8823, 0.5605, 0.3124], ["O", 0.7917, 0.5635, 0.8685], ["O", 0.751, 0.978, 0.4445], ["O", 0.3312, 0.2729, 0.9373], ["O", 0.521, 0.002, 0.3532], ["O", 0.4473, 0.0794, 0.8208], ["O", 0.2536, 0.7672, 0.413], ["O", 0.7896, 0.3862, 0.2884], ["O", 0.6193, 0.7637, 0.2688], ["Ga", 0.9302, 0.3003, 0.3459], ["Ga", 0.3945, 0.3774, 0.8134], ["O", 0.1541, 0.0586, 0.13], ["N", 0.1113, 0.8379, 0.5859], ["Hf", 0.3612, 0.6323, 0.8391], ["N", 0.8921, 0.5254, 0.12], ["Ga", 0.6476, 0.4137, 0.6671], ["O", 0.65, 0.7872, 0.5089], ["Ga", 0.8491, 0.4049, 0.8564], ["Ga", 0.5727, 0.6122, 0.2261], ["Hf", 0.2776, 0.7461, 0.6007], ["Ga", 0.327, 0.7446, 0.1119], ["N", 0.7956, 0.3208, 0.9827], ["O", 0.5364, 0.3241, 0.7533], ["O", 0.3451, 0.9132, 0.5429], ["O", 0.3392, 0.9973, 0.9983], ["Ga", 0.9542, 0.9957, 0.9247], ["Hf", 0.572, 0.1171, 0.2153], ["O", 0.9985, 0.4432, 0.8083], ["Hf", 0.7774, 0.9108, 0.0883], ["Ga", 0.6479, 0.7619, 0.8796], ["O", 0.5868, 0.9868, 0.6261]]}, "structure_after_r2scan": {"lattice_angstrom": [[11.532, -0.096, 0.216], [-0.096, 11.675, 0.038], [0.216, 0.038, 11.511]], "sites_fractional": [["Ga", 0.8267, 0.0846, 0.3554], ["O", 0.5094, 0.2528, 0.3335], ["O", 0.9975, 0.6771, 0.9365], ["O", 0.9949, 0.2348, 0.649], ["O", 0.3799, 0.788, 0.7404], ["O", 0.2686, 0.3277, 0.7102], ["Ga", 0.7944, 0.6363, 0.7233], ["Ga", 0.7614, 0.4113, 0.1156], ["O", 0.4504, 0.6448, 0.1268], ["Hf", 0.7747, 0.8047, 0.3649], ["N", 0.3878, 0.4842, 0.9478], ["O", 0.7073, 0.1545, 0.7788], ["Hf", 0.3331, 0.2366, 0.3177], ["Hf", 0.7397, 0.9023, 0.6072], ["O", 0.4021, 0.5121, 0.7097], ["O", 0.6591, 0.5761, 0.6645], ["O", 0.1612, 0.7217, 0.1444], ["Hf", 0.128, 0.4783, 0.4135], ["O", 0.3005, 0.3389, 0.1932], ["O", 0.5429, 0.6475, 0.8835], ["Ga", 0.2888, 0.3924, 0.0462], ["Ga", 0.5228, 0.5444, 0.0122], ["N", 0.967, 0.1494, 0.2918], ["O", 0.8307, 0.2279, 0.4616], ["Ga", 0.7319, 0.1769, 0.9416], ["Ga", 0.2953, 0.9997, 0.1753], ["O", 0.3992, 0.1323, 0.1682], ["N", 0.9762, 0.905, 0.0574], ["O", 0.0925, 0.8927, 0.3214], ["O", 0.5868, 0.1722, 0.0363], ["O", 0.2702, 0.0738, 0.3456], ["O", 0.878, 0.7222, 0.2495], ["O", 0.7542, 0.7588, 0.0055], ["O", 0.1075, 0.4227, 0.5918], ["Ga", 0.0465, 0.5979, 0.7974], ["Hf", 0.2027, 0.9478, 0.4509], ["O", 0.0375, 0.4168, 0.264], ["O", 0.2165, 0.3041, 0.4379], ["O", 0.6163, 0.9644, 0.1473], ["Ga", 0.1369, 0.7232, 0.3102], ["Ga", 0.3516, 0.6277, 0.3967], ["O", 0.6129, 0.4319, 0.5074], ["Hf", 0.1608, 0.2454, 0.6009], ["O", 0.8765, 0.0162, 0.6462], ["N", 0.6401, 0.5156, 0.1143], ["O", 0.745, 0.787, 0.751], ["Hf", 0.5416, 0.1527, 0.6897], ["Ga", 0.244, 0.4878, 0.6632], ["O", 0.8688, 0.8057, 0.5125], ["O", 0.2496, 0.5675, 0.52], ["Ga", 0.4727, 0.0018, 0.5099], ["Ga", 0.5128, 0.8749, 0.2508], ["Ga", 0.0358, 0.9708, 0.6582], ["Hf", 0.4067, 0.9037, 0.8684], ["O", 0.4978, 0.57, 0.3582], ["Ga", 0.8463, 0.628, 0.0037], ["N", 0.03, 0.6336, 0.4017], ["O", 0.4248, 0.1429, 0.5667], ["Hf", 0.4225, 0.1432, 0.9846], ["Ga", 0.0326, 0.4561, 0.1079], ["Ga", 0.0588, 0.7749, 0.042], ["O", 0.147, 0.441, 0.01], ["Ga", 0.9469, 0.4447, 0.6326], ["O", 0.1397, 0.0719, 0.5663], ["O", 0.7124, 0.1704, 0.2831], ["O", 0.5622, 0.8873, 0.912], ["O", 0.6545, 0.2163, 0.5665], ["N", 0.945, 0.6148, 0.6624], ["O", 0.4317, 0.6893, 0.5295], ["N", 0.8124, 0.0438, 0.9788], ["N", 0.2026, 0.6236, 0.7512], ["O", 0.2384, 0.5721, 0.2992], ["N", 0.8033, 0.3707, 0.6968], ["O", 0.3198, 0.762, 0.9558], ["O", 0.7403, 0.615, 0.3963], ["O", 0.0622, 0.9958, 0.8109], ["Ga", 0.9983, 0.7207, 0.5427], ["N", 0.3612, 0.8613, 0.2134], ["Hf", 0.0229, 0.0043, 0.2113], ["Hf", 0.6645, 0.2984, 0.4104], ["Hf", 0.5913, 0.6203, 0.5074], ["O", 0.8359, 0.9446, 0.2471], ["O", 0.9451, 0.4302, 0.4556], ["Hf", 0.8258, 0.1949, 0.6403], ["Hf", 0.8839, 0.5604, 0.3135], ["O", 0.7884, 0.5629, 0.8711], ["O", 0.7504, 0.9757, 0.4449], ["O", 0.3316, 0.2711, 0.9377], ["O", 0.5202, 0.001, 0.3536], ["O", 0.4454, 0.0761, 0.8239], ["O", 0.2525, 0.7679, 0.4148], ["O", 0.7885, 0.3856, 0.2888], ["O", 0.6244, 0.7661, 0.266], ["Ga", 0.9328, 0.3001, 0.3423], ["Ga", 0.3926, 0.378, 0.8118], ["O", 0.161, 0.0613, 0.1335], ["N", 0.1086, 0.8378, 0.5895], ["Hf", 0.3632, 0.6316, 0.8376], ["N", 0.8913, 0.5262, 0.12], ["Ga", 0.6485, 0.4127, 0.6656], ["O", 0.65, 0.7834, 0.512], ["Ga", 0.8444, 0.4057, 0.8559], ["Ga", 0.5762, 0.615, 0.2242], ["Hf", 0.2762, 0.7473, 0.6038], ["Ga", 0.3285, 0.7424, 0.1146], ["N", 0.7941, 0.3194, 0.9844], ["O", 0.5343, 0.3222, 0.7521], ["O", 0.3425, 0.914, 0.5451], ["O", 0.3416, 0.9919, 0.004], ["Ga", 0.9572, 0.9992, 0.9248], ["Hf", 0.5715, 0.1178, 0.2139], ["O", 0.9961, 0.4454, 0.8088], ["Hf", 0.7768, 0.9119, 0.0883], ["Ga", 0.6494, 0.7634, 0.8834], ["O", 0.5845, 0.9857, 0.6285]]}, "run_times": ["r²SCAN and HSE06 on the channel's crystal in our DFT code (4 atoms): 11 s on 16 vCPUs (Intel Xeon).", "melt, quench and vibrations of the glass with PET-MAD, 6 runs (115 atoms): 1,397 to 2,280 s each on 4 vCPUs (AMD EPYC, Intel Xeon).", "r²SCAN relaxation of the glass in our DFT code, 6 runs (115 atoms): 350 to 626 s each on 16 vCPUs (Intel Xeon).", "levels of the glass in our DFT code, once with HSE06 and twice with dielectric-dependent PBE0, 6 runs (115 atoms): 727 to 950 s each on 16 vCPUs (Intel Xeon).", "melt and quench of the insulator on the channel with PET-MAD, 10 runs (296 atoms): 914 to 2,823 s each on 16 vCPUs (AMD EPYC, Intel Xeon).", "r²SCAN relaxation of the stack in our DFT code, 10 runs (386 atoms): 538 to 1,418 s each on 16 vCPUs (Intel Xeon)."]}